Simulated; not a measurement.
{"film": "amorphous Ga₂O₃", "defect": "one H in an oxygen vacancy", "method": "Plane-wave PAW DFT in VASP 6.6.1, with the potentials In_d, Ga_d_GW, Zn, O and H, at 450 eV, in a periodic amorphous cell of about 72 metal atoms, made self-consistent at the one k-point (¼, ¼, ¼). Each run begins with a rough one in PBEsol, which in a charged cell gives a BRMIX warning, as it starts from neutral atoms. Every run is a single point at a structure that r²SCAN relaxed in our DFT code, in a cell that a learned potential had quenched. A defect's structure is a minimum from a search about one site. It needn't be the lowest there, nor its charge the stable one. The cell has one defect for about 100 O, and a uniform background cancels any charge. Its O are matched to the perfect film's by the least movement, which also names any vacant site, and a distance from the defect is from the nearest of that site and its H. r²SCAN and LAK are meta-GGAs, and HSE06 is a screened hybrid. A hyperfine coupling, as ESR or ENDOR sees it, is between the cell's one unpaired electron and a nucleus, with the atoms at rest, scalar relativity and no spin–orbit coupling. It has an isotropic (Fermi contact) part and a dipolar one, and its principal values include both. The core's polarisation is included for O, and left out for the metals. The nuclear g-factors are 5.586 for ¹H, −0.758 for ¹⁷O, 1.231 for ¹¹⁵In, 1.344 for ⁶⁹Ga and 0.350 for ⁶⁷Zn, from PySCF's table. An atom's spin is that within its own sphere, so the atoms' spins add up to less than one, and H's small sphere holds only about 37% of a neutral H atom's. The spread is the share of the atoms over which the spin lies, by the participation ratio of their spins' sizes. The pattern's standard deviation is that in field of all the ESR lines together, resolved splittings included, from the couplings of all the cell's In, Ga and H, taken as those isotopes, over all directions, at a g of 2 and in a much greater field. It isn't one line's width, and where one nucleus gives most of it, ESR may see separate lines. In, Ga and Zn count as bonded to O within 2.65, 2.35 and 2.5 Å, and to H within 2.45, 2.2 and 2.25, and H to O within 1.3.", "film's_making": "The film is modelled by 8 cubic, periodic and stoichiometric cells of 180 atoms, with no surface and no hydrogen of their own. A learned potential cooled each from a melt, at 10 K/ps from 1,900 to 700 K, at no pressure. r²SCAN relaxed the cells to zero pressure, though a cube keeps a shear stress of about 1 GPa, and aged them: it put a vacancy (neutral, and +2) or a proton at each O, or a hydride beside each metal atom, relaxed, undid that and relaxed again, and kept any form that was over 0.04 eV lower with no O–O or metal–metal bond. A wider search can still find lower ones. A sputtered or ALD film isn't made so, and its structure may differ.", "known_errors": "Such a form is almost never the stable one, and many sites have none. Of about 2,100, 99% lay over the mean of the two neighbouring charges in HSE06, and a neutral H atom by 1.7 to 3.2 eV. In eight small radicals in r²SCAN, each element's largest principal values were on average within 3% of those of PySCF with all electrons. In another, whose spin lies in a p orbital of O, r²SCAN's isotropic part there was 50% too large, and HSE06's 4%. At a Zn with spin in its d shell, the core's term that is left out can exceed the isotropic coupling. In six defects' cells in r²SCAN, four k-points moved the largest isotropic coupling by at most 3%, though in three the gap closed, so a larger cell, which wasn't tried, might not hold the electron so. LAK's and HSE06's values are at r²SCAN's structure, and would differ at their own. No second code has repeated a film.", "lab_check": "Against the largest principal values at ten nuclei, of interstitial Zn in ZnSe, H in CaF₂, muonium in MgO and the radicals ZnH, GaO and InO, HSE06's median miss was 5%, with eight within 30%, which passes our bars of 15% and three quarters. r²SCAN's was 5%, and LAK's 6%. But the only Ga and In among them, in GaO and InO, were 46 and 68% too small in HSE06, 30 and 44% in r²SCAN, and 10 and 12% in LAK. We found no measured coupling of a vacancy, or in a film.", "series": "Hyperfine couplings: single H atoms in oxygen vacancies in amorphous Ga₂O₃", "cell": {"name": "cell 8, site 156", "atoms_with_no_defect": "Ga72 O108", "side_Å": 12.96, "film's_density_g/cm³": 5.26}, "charge": "0", "hydrogen_is": "H on metal", "metals_about_the_vacant_site_in_the_perfect_film": "Ga3", "atoms_within_4_Å_of_the_defect_or_described_below,_by_their_numbers_in_this_cell,_xyz_in_Å": "the vacant site: 0.05 0.12 -0.32; H 179: 0.00 0.00 0.00; Ga 20: 0.71 -0.87 1.24; Ga 56: -1.26 1.19 -1.00; O 91: -0.15 0.64 -2.51; O 170: -0.69 -2.26 0.76; O 150: 2.12 0.46 1.28; O 95: -2.40 -0.39 -1.07; O 151: -1.76 1.84 0.66; Ga 14: 1.26 -0.76 -2.49; Ga 1: -1.51 -2.00 -0.87; O 172: -0.10 -2.06 -2.02; O 161: -0.20 -0.33 2.83; O 110: 0.49 2.98 -0.32; Ga 58: -1.44 1.06 2.33; Ga 68: 1.80 2.25 0.81; O 158: 2.71 -0.88 -1.27; O 98: 0.08 2.39 2.26; O 108: 1.91 -2.26 1.54; Ga 39: 3.46 0.22 0.00; O 173: -2.75 -0.36 2.27; O 135: -1.99 2.67 -1.89; O 163: 3.16 2.00 -0.53; Ga 18: -0.82 3.54 1.00; Ga 50: -1.01 0.28 -4.17; Ga 21: 1.56 2.08 -4.28; O 97: 2.12 -2.46 -3.21", "about_this_form": ["In r²SCAN this form's highest filled level lies over the conduction edge or within 0.3 eV of it, so in a larger cell the band may take its electrons."], "electrons": "one more than O²⁻, OH⁻, H⁻ and H₂ need", "spin's_spread": {"r²SCAN": 0.038, "LAK": 0.037, "HSE06": 0.031}, "atom_with_the_most_spin_in_its_sphere": {"r²SCAN": "Ga 14", "LAK": "Ga 14", "HSE06": "Ga 14"}, "nuclei,_which_are_any_H_and_the_atoms_with_the_most_spin_or_contact_density": [{"nucleus": "¹H of atom 179", "neighbours_(and_how_many_O_each_metal_has)": "Ga at 1.68 Å (4 O), Ga at 2.00 Å (4 O); nearest O at 2.48 and 2.52 Å", "spin_in_s,_p_and_d": {"r²SCAN": "0.003 0.000 0.000", "LAK": "0.003 0.000 0.000", "HSE06": "0.002 0.000 0.000"}, "isotropic_coupling_MHz": {"r²SCAN": 12.7, "LAK": 10.9, "HSE06": 9.5}, "principal_values_MHz": {"r²SCAN": [11.1, 12.1, 15.1], "LAK": [9.2, 10.2, 13.3], "HSE06": [7.7, 8.7, 12.0]}}, {"nucleus": "⁶⁹Ga of atom 14", "neighbours": "O at 1.89, 1.94, 1.99 and 2.04 Å; nearest metal Ga at 2.94 Å", "from_the_defect_Å": 2.64, "in_the_perfect_film": "O at 1.82, 1.83, 1.88 and 1.90 Å; nearest metal Ga at 3.07 Å", "moved_from_there_Å": 0.72, "spin_in_s,_p_and_d": {"r²SCAN": "0.136 0.072 0.007", "LAK": "0.140 0.071 0.005", "HSE06": "0.147 0.074 0.010"}, "isotropic_coupling_MHz": {"r²SCAN": 2743, "LAK": 2844, "HSE06": 2914}, "principal_values_MHz": {"r²SCAN": [2697, 2700, 2834], "LAK": [2792, 2796, 2943], "HSE06": [2864, 2868, 3010]}}, {"nucleus": "¹⁷O of atom 91", "neighbours_(and_how_many_O_each_metal_has)": "Ga at 1.91 Å (4 O), Ga at 1.96 Å (4 O), Ga at 1.99 Å (4 O)", "from_the_defect_Å": 2.26, "in_the_perfect_film": "Ga at 1.82 Å (4 O), Ga at 1.90 Å (4 O), Ga at 1.99 Å (5 O)", "moved_from_there_Å": 0.84, "spin_in_s,_p_and_d": {"r²SCAN": "0.021 0.058 0.000", "LAK": "0.021 0.064 0.000", "HSE06": "0.023 0.058 0.000"}, "isotropic_coupling_MHz": {"r²SCAN": -198, "LAK": -199, "HSE06": -217}, "principal_values_MHz": {"r²SCAN": [-186, -187, -222], "LAK": [-187, -187, -222], "HSE06": [-204, -205, -243]}}, {"nucleus": "¹⁷O of atom 97", "neighbours_(and_how_many_O_each_metal_has)": "Ga at 1.93 Å (6 O), Ga at 1.95 Å (5 O), Ga at 1.96 Å (5 O), Ga at 2.04 Å (4 O)", "from_the_defect_Å": 4.39, "in_the_perfect_film": "Ga at 1.87 Å (5 O), Ga at 1.88 Å (5 O), Ga at 1.93 Å (6 O)", "moved_from_there_Å": 0.08, "spin_in_s,_p_and_d": {"r²SCAN": "0.008 0.032 0.000", "LAK": "0.008 0.036 0.000", "HSE06": "0.008 0.033 0.000"}, "isotropic_coupling_MHz": {"r²SCAN": -73.0, "LAK": -73.6, "HSE06": -74.2}, "principal_values_MHz": {"r²SCAN": [-66.3, -66.4, -86.4], "LAK": [-66.6, -66.6, -87.5], "HSE06": [-67.1, -67.2, -88.4]}}, {"nucleus": "⁶⁹Ga of atom 56", "neighbours": "O at 1.85, 1.87, 1.95 and 1.96 Å; H at 2.00 Å; nearest metal Ga at 3.12 Å", "from_the_defect_Å": 1.83, "in_the_perfect_film": "O at 1.81, 1.84, 1.90 and 1.90 Å; nearest metal Ga at 3.07 Å", "moved_from_there_Å": 0.33, "spin_in_s,_p_and_d": {"r²SCAN": "0.015 0.008 0.001", "LAK": "0.014 0.008 0.001", "HSE06": "0.014 0.009 0.001"}, "isotropic_coupling_MHz": {"r²SCAN": 299, "LAK": 276, "HSE06": 285}, "principal_values_MHz": {"r²SCAN": [293, 294, 310], "LAK": [270, 271, 288], "HSE06": [279, 279, 297]}}, {"nucleus": "⁶⁹Ga of atom 21", "neighbours": "O at 1.81, 1.83, 1.84 and 2.02 Å; nearest metal Ga at 2.88 Å", "from_the_defect_Å": 4.67, "in_the_perfect_film": "O at 1.83, 1.85, 1.87, 1.99 and 2.22 Å; nearest metal Ga at 2.88 Å", "moved_from_there_Å": 0.2, "spin_in_s,_p_and_d": {"r²SCAN": "0.009 0.008 0.003", "LAK": "0.008 0.006 0.004", "HSE06": "0.009 0.009 0.004"}, "isotropic_coupling_MHz": {"r²SCAN": 185, "LAK": 165, "HSE06": 171}, "principal_values_MHz": {"r²SCAN": [177, 178, 199], "LAK": [157, 158, 180], "HSE06": [162, 163, 186]}}, {"nucleus": "⁶⁹Ga of atom 50", "neighbours": "O at 1.82, 1.85, 1.86 and 1.91 Å; nearest metal Ga at 3.01 Å", "from_the_defect_Å": 4.0, "in_the_perfect_film": "O at 1.82, 1.83, 1.84 and 1.90 Å; nearest metal Ga at 2.88 Å", "moved_from_there_Å": 0.28, "spin_in_s,_p_and_d": {"r²SCAN": "0.006 0.000 0.000", "LAK": "0.005 -0.001 0.000", "HSE06": "0.006 0.001 0.000"}, "isotropic_coupling_MHz": {"r²SCAN": 134, "LAK": 112, "HSE06": 125}, "principal_values_MHz": {"r²SCAN": [132, 133, 136], "LAK": [110, 111, 114], "HSE06": [122, 123, 128]}}], "ESR_pattern's_standard_deviation_mT": {"whole": {"r²SCAN": 110.9, "LAK": 114.6, "HSE06": 117.4}, "without_the_nucleus_that_adds_most": {"r²SCAN": 16.8, "LAK": 15.0, "HSE06": 15.2}}, "run_times": ["r²SCAN single point with spin, and hyperfine couplings, in VASP (180 atoms): 1,072 s on 16 vCPUs (Intel Xeon).", "LAK single point with spin, and hyperfine couplings, in VASP (180 atoms): 2,437 s on 16 vCPUs (Intel Xeon).", "HSE06 single point with spin, and hyperfine couplings, in VASP (180 atoms): 2,429 s on 32 vCPUs (Intel Xeon)."]}